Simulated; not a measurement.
{"formula": "Sc2CrB6", "space_group": "Pbam", "property": "electric field gradients and quadrupole couplings", "method": {"name": "r²SCAN", "program": "dft", "known_error": "In our tests on 74 crystals, none a known magnet or with a U, 83 quadrupole couplings lay typically 10% from the measured ones, but small ones can be far off, and in four salts with nearly degenerate d orbitals Fe's Mössbauer splittings were mostly 1.6 to 3 times too large."}, "notes": ["The gradients are for atoms at rest. Vzz is the tensor's principal value of largest size. A coupling is the size of eQVzz/h, for the isotope's tabulated quadrupole moment Q (Stone, IAEA, INDC(NDS)-0833, 2021). A site's number counts its element's sites in the structure's order.", "The remaining notes are on the crystal's structure and ground state.", "r²SCAN puts the magnetic metals Cr, Fe and Co too low in energy beside many of their compounds, so one that has been made can seem unstable, most of all where that element is among its competing phases.", "r²SCAN can give a metal moments that are too large, or that the real one lacks, and can choose the wrong order."], "caution": "Some of these results are doubtful; see the notes after them.", "structure": {"cell": {"a": 8.892, "b": 11.168, "c": 3.38}, "sites": [["Sc", "4g", 0.0572, 0.1299, 0], ["Sc", "4g", 0.1779, 0.4146, 0], ["Cr", "4g", 0.1405, 0.6804, 0], ["B", "4h", 0.0197, 0.2884, 0.5], ["B", "4h", 0.0533, 0.5653, 0.5], ["B", "4h", 0.0991, 0.9727, 0.5], ["B", "4h", 0.1306, 0.8172, 0.5], ["B", "4h", 0.2056, 0.237, 0.5], ["B", "4h", 0.2485, 0.0796, 0.5]], "relaxed_in": "r²SCAN", "starting_structure": "a measured one from the Crystallography Open Database"}, "values": {"sites": {"Sc1": {"Vzz_1e21_V_per_m2": 1.29, "asymmetry": 0.36, "isotope": "45Sc", "quadrupole_coupling_size_MHz": 6.89, "highest_NQR_line_MHz": 1.46}, "Sc2": {"Vzz_1e21_V_per_m2": -1.43, "asymmetry": 0.57, "isotope": "45Sc", "quadrupole_coupling_size_MHz": 7.6, "highest_NQR_line_MHz": 1.57}, "Cr": {"Vzz_1e21_V_per_m2": -2.91, "asymmetry": 0.64, "isotope": "53Cr", "quadrupole_coupling_size_MHz": 10.5, "highest_NQR_line_MHz": 5.62}, "B1": {"Vzz_1e21_V_per_m2": -0.54, "asymmetry": 0.22, "Vzz_axis": "towards a neighbouring B", "isotope": "11B", "quadrupole_coupling_size_MHz": 0.531, "highest_NQR_line_MHz": 0.267}, "B2": {"Vzz_1e21_V_per_m2": -0.76, "asymmetry": 0.66, "Vzz_axis": "towards a neighbouring B", "isotope": "11B", "quadrupole_coupling_size_MHz": 0.745, "highest_NQR_line_MHz": 0.398}, "B3": {"Vzz_1e21_V_per_m2": -0.68, "asymmetry": 0.54, "Vzz_axis": "at 24° to its shortest bond (to B)", "isotope": "11B", "quadrupole_coupling_size_MHz": 0.664, "highest_NQR_line_MHz": 0.348}, "B4": {"Vzz_1e21_V_per_m2": -0.68, "asymmetry": 0.66, "isotope": "11B", "quadrupole_coupling_size_MHz": 0.668, "highest_NQR_line_MHz": 0.358}, "B5": {"Vzz_1e21_V_per_m2": -0.67, "asymmetry": 0.66, "Vzz_axis": "at 26° to its shortest bond (to B)", "isotope": "11B", "quadrupole_coupling_size_MHz": 0.66, "highest_NQR_line_MHz": 0.353}, "B6": {"Vzz_1e21_V_per_m2": -0.48, "asymmetry": 0.12, "isotope": "11B", "quadrupole_coupling_size_MHz": 0.47, "highest_NQR_line_MHz": 0.236}}}, "ground_state": {"method": "r²SCAN", "program": "dft", "energy_above_hull_meV_per_atom": 1, "magnetic_order": "antiferromagnetic", "kind_of_order_is_decided_in_this_method": false}, "notes_on_the_results": {"notes": ["By Löwdin's projections, B2's p orbital along the axis of Vzz holds 0.91 electrons, and the two across it 0.87 each on average; B3's p orbital along the axis of Vzz holds 0.90 electrons, and the two across it 0.88 each on average; B4's p orbital along the axis of Vzz holds 0.90 electrons, and the two across it 0.87 each on average. These counts move charge from anions to cations, so they compare only between sites with like neighbours, and to about 0.03 electron. In our tests an imbalance of under 0.2 electron followed the gradient poorly.", "At Sc1, Sc2 and Cr, a coarser mesh of k-points may change the gradient by up to a quarter, or by 0.04 × 10²¹ V/m² where it is small.", "The gradients are those of the magnetic state, whose order, uneven filling of the orbitals or slight distortion can give a site a gradient or an asymmetry that the structure's symmetry forbids. Where it makes a site's atoms differ, the largest is given. Vzz runs from −0.68 to −0.63 at B3, from −0.48 to −0.44 at B6 and from +1.19 to +1.29 at Sc1. An NQR line leaves out the hyperfine field of that order, which would split it.", "The remaining notes are on the crystal's structure and ground state.", "The magnetic order is undecided, since the lowest states are too close to rank with confidence."]}, "run_times": {"this_property": ["r²SCAN single point with electric field gradients, 2 runs (72 atoms, spin-polarised): 69 s (72 k-points) and 2.3 min (144 k-points) on 16 vCPUs (AMD EPYC).", "r²SCAN single point (72 atoms, 144 k-points, spin-polarised): 3.2 min on 16 vCPUs (AMD EPYC).", "Together these used 1.8 vCPU-hours."]}}